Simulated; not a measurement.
{"property": "core-level binding energies and their shifts (XPS)", "molecule": "HfF4", "molecule_name": "hafnium tetrafluoride", "structure_from": "One conformer of a single free molecule, which r²SCAN+rVV10 in our DFT code relaxed from the learned potential OrbMol's. Some such vapours are largely dimers, and some of these compounds may never have been made.", "series": ["Core levels of compounds of Hf, as free molecules, changing the ligands", "Core levels of the compounds MF4, as free molecules, changing the central atom M"], "definition": "A binding energy is the energy that takes one electron out of that atom's core shell, with the other electrons relaxed and the nuclei held, as in the main line of an X-ray photoelectron spectrum (XPS). It counts from the vacuum level. A shift is this line less the other, so that a positive one is a higher binding energy. Its initial-state part is the change in the depth of the shell's Kohn–Sham level without a hole, and its final-state part is the rest, which is negative where the hole is better screened. Satellites, multiplets and vibrations are left out.", "method": "Plane-wave PAW DFT in VASP 6.6.1, in r²SCAN, HSE06, RPBE and PBEsol, all on that one structure, with a cutoff of 450 eV, real-space projectors, Gaussian smearing of 0.05 eV and a cube 14 Å wide, with the Coulomb kernel cut off. The PAW files are Hf_sv_GW and F. Each energy is the difference of two self-consistent total energies, with and without the hole (ΔSCF). The hole is spherical and has no spin, and the rest of the core is frozen. The runs have no spin. The electron leaves the molecule. With a hole the bands' fillings are held, with few or no empty bands, so VASP's warnings of too few bands and of their order are expected. The energy is minimised until a step gains under 3 meV, or for at most 40 steps (twice, if those still gain over 30), in PBEsol from the ground state's orbitals, and then in each other functional from the last one's. That aims at the state which grows out of the ground state, though where the hole pulls an empty level down, electrons can drift into it. Charges are Bader's, from critic2, and count the hole's own. They're only a rough guide to a shift, since a hole makes its atom's basin swell, and the border between two atoms of one element moves easily.", "scale": "The calculation gives only differences, so each functional is made to match one measured line of each element, which no shift depends on: Hf 4f7/2 at 14.2 eV from the Fermi level in hafnium (as given by the X-Ray Data Booklet), with HSE06 made to match r²SCAN on HfCl4 gas instead; F 1s at 694.31 eV in HF gas (as given by Beach, 1985). ", "known_errors": "Our lab check was on free molecules. r²SCAN missed 90 measured shifts between two gases or two atoms of one by 0.14 eV on average, or 7% of their mean size (HSE06 by 0.16 eV, RPBE by 0.21 eV and PBEsol by 0.17 eV), and by 0.8 at most, and had the right sign in 86 of the 86 of 0.2 eV or more. That met our own marks. It didn't cover all of this molecule's elements. A transition metal's own line in a compound is less sure: r²SCAN missed 6 measured shifts of Ti, Cr, Fe and Co between gases by 0.45 eV on average, or 18% (HSE06 by 0.30 eV). The scale of Hf is set in a metallic crystal, and carries over to other materials less well. On such scales r²SCAN's binding energies of gases were off from measurements by -0.1 to +0.1 eV for Sn, -1.2 to -0.3 eV for Ti, -1.1 to -0.3 eV for Cr, +0.3 to +0.4 eV for Fe and +0.2 to +0.9 eV for Co (at most 0.3%), and no other element was tested. A distance between such a line and another element's has that error too, and shifts between like compounds should be surer. On the molecules by which we chose the PAW files, r²SCAN's shifts differed on average from those of all-electron PySCF, whose whole core relaxes, by 0.04 eV for Hf (2%; 3 molecules; 0.25 eV in the final-state part alone) and 0.03 eV for F (3%; 8 molecules; 0.01 eV in the final-state part alone). A line also depends on its structure: bonds 0.02 Å shorter moved one molecule's Hf 4f by 0.22 eV.", "second_code": "PySCF repeated the shifts on the same structures, also with a spherical hole that has no spin, but always in the line's own shell, and with the whole core relaxed. Its r²SCAN has all electrons, scalar relativity (X2C), and Dyall's triple-zeta basis, with its core functions on the hole's atom. That missed 84 of our check's measured shifts by 0.14 eV on average, or 7%, where VASP's r²SCAN missed them by 0.13.", "lines": [{"line": "Hf 4f7/2", "atom": "Hf1", "which_is": "Hf bonded to 4 F", "atoms_like_it_with_itself": 1, "bond_lengths_ang": {"F": [1.89, 1.89, 1.89, 1.89]}, "binding_energy_eV": {"r²SCAN": 25.21, "HSE06": 25.28, "RPBE": 24.8, "PBEsol": 24.86}, "shifts": [{"from": "free HfCl4's Hf bonded to 4 Cl", "eV": {"r²SCAN": 0.94, "HSE06": 1.01, "RPBE": 0.89, "PBEsol": 0.97}, "initial-state_part_in_r²SCAN_eV": -0.47, "final-state_part_in_r²SCAN_eV": 1.41}], "that_shift_in_PySCF": {"eV": {"r²SCAN": 0.93}}, "in_r²SCAN": {"bader_charge_without_and_with_the_hole_e": [2.69, 2.98]}}, {"line": "F 1s", "atom": "F2", "which_is": "F bonded to Hf", "atoms_like_it_with_itself": 4, "bond_lengths_ang": {"Hf": [1.89]}, "binding_energy_eV": {"r²SCAN": 692.6, "HSE06": 692.6, "RPBE": 692.42, "PBEsol": 692.62}, "shifts": [{"from": "free HF's F bonded to H", "eV": {"r²SCAN": -1.71, "HSE06": -1.71, "RPBE": -1.89, "PBEsol": -1.69}, "initial-state_part_in_r²SCAN_eV": 0.24, "final-state_part_in_r²SCAN_eV": -1.95}], "that_shift_in_PySCF": {"eV": {"r²SCAN": -1.68}}, "in_r²SCAN": {"bader_charge_without_and_with_the_hole_e": [-0.67, 0.08]}}], "agreement_of_the_functionals": {"shifts_whose_sign_they_agree_on": 2, "shifts_whose_sign_they_disagree_on": 0, "their_mean_span": "0.16 eV, or 12% of the shifts' mean size"}, "structure": {"about": "In Å. The atoms with lines are numbered.", "atoms": ["Hf1 0.00 0.00 0.00", "F2 0.67 0.70 1.62", "F -1.81 -0.47 0.23", "F 0.14 1.31 -1.35", "F 0.99 -1.53 -0.49"]}, "run_times": ["a molecule's ground state and core hole in PySCF, in r²SCAN, 2 runs (5 atoms): 68 to 77 s each on 16 vCPUs (AMD EPYC, Intel Xeon)."]}